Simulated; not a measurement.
{"formula": "TiTcFeSb", "space_group": "F-43m", "property": "effective masses", "method": {"name": "r²SCAN without spin–orbit coupling or phonons, as the bare bands' conductivity masses, averaged over each edge's carriers at 300 K", "program": "The DFT code and BoltzTraP2 26.3.1", "known_error": "We have no test on the edges of a gap that may lie between d levels, whose masses depend strongly on the functional."}, "notes": ["The distance to the next band is the least at one k-point, among the states within 0.1 eV of the edge.", "The remaining notes are on the crystal's structure and ground state.", "r²SCAN puts the magnetic metals Cr, Fe and Co too low in energy beside many of their compounds, so one that has been made can seem unstable, most of all where that element is among its competing phases."], "caution": "Some of these results are doubtful; see the notes after them.", "values": {"electron_mass_mₑ": 1.3, "electron_density_of_states_mass_mₑ": 2.8, "effective_density_of_conduction_states_at_300_K_per_cm3": 1.2e+20, "conduction_bottom_at": "X", "distance_to_the_next_conduction_band_eV": 0.01, "hole_mass_mₑ": 0.42, "hole_density_of_states_mass_mₑ": 0.82, "effective_density_of_valence_states_at_300_K_per_cm3": 1.9e+19, "valence_top_at": "Γ", "distance_to_the_next_valence_band_eV": 0.0}, "structure": {"cell": {"a": 6.152}, "sites": [["Ti", "4a", 0, 0, 0], ["Tc", "4c", 0.25, 0.25, 0.25], ["Fe", "4d", 0.75, 0.75, 0.75], ["Sb", "4b", 0.5, 0.5, 0.5]], "relaxed_in": "r²SCAN", "starting_structure": "a calculated one from the Open Quantum Materials Database"}, "ground_state": {"method": "r²SCAN", "program": "dft", "energy_above_hull_meV_per_atom": 109, "magnetic_order": "none"}, "notes_on_the_results": {"notes": ["Three bands meet at the valence top, to within 5 meV.", "The gap of these bands, 0.50 eV, is well under HSE06's with spin–orbit coupling, 1.32, but HSE06 can overstate the gaps of such compounds, so either may be the nearer.", "The remaining notes are on the crystal's structure and ground state.", "In r²SCAN, a gap as narrow as this crystal's is often half the real one, or less."]}, "run_times": {"this_property": ["r²SCAN single point with band energies, 6 runs (4 atoms, 7×7×7 k-mesh): from 7 s (bands at 45 k-points) to 19 s (bands at 320 k-points) on 4 vCPUs (Intel Xeon), summing to 68 s.", "BoltzTraP2, band interpolation and Boltzmann transport (4 atoms, 6 bands, 365 irreducible k-points): 27 s on 4 vCPUs (AMD EPYC).", "Together these used 6.3 vCPU-minutes."]}}